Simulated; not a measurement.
{"formula": "La2Cu3Ag", "space_group": "Fmmm", "property": "electric field gradients and quadrupole couplings", "method": {"name": "r²SCAN", "program": "dft", "known_error": "In our tests on 74 crystals, 83 quadrupole couplings of various elements lay typically 10% from the measured ones, and within 25% four times in five, though small ones can be far off."}, "notes": ["The gradients are for atoms at rest. Vzz is the tensor's principal value of largest size. A coupling is the size of eQVzz/h, for the isotope's tabulated quadrupole moment Q (Stone, IAEA, INDC(NDS)-0833, 2021). A site's number counts its element's sites in the structure's order."], "caution": "Some of these results are doubtful; see the notes after them.", "values": {"sites": {"La1": {"Vzz_1e21_V_per_m2": 1.11, "asymmetry": 0.45, "isotope": "139La", "quadrupole_coupling_size_MHz": 5.53, "highest_NQR_line_MHz": 1.16}, "La2": {"Vzz_1e21_V_per_m2": null}, "Cu1": {"Vzz_1e21_V_per_m2": 5.87, "asymmetry": 0.23, "Vzz_axis": "along a", "isotope": "63Cu", "quadrupole_coupling_size_MHz": 31.2, "highest_NQR_line_MHz": 15.7}, "Cu2": {"Vzz_1e21_V_per_m2": 5.76, "asymmetry": 0.2, "Vzz_axis": "along a", "isotope": "63Cu", "quadrupole_coupling_size_MHz": 30.7, "highest_NQR_line_MHz": 15.4}, "Ag": {"Vzz_1e21_V_per_m2": 11.5, "asymmetry": 0.05}}}, "structure": {"cell": {"a": 7.738, "b": 8.855, "c": 15.276}, "sites": [["La", "8f", 0.25, 0.25, 0.25], ["La", "8g", 0.2467, 0, 0], ["Cu", "8i", 0, 0, 0.1617], ["Cu", "16m", 0, 0.2418, 0.0808], ["Ag", "8i", 0, 0, 0.3335]], "relaxed_in": "r²SCAN", "starting_structure": "a calculated one from the Alexandria database"}, "ground_state": {"method": "r²SCAN", "program": "dft", "energy_above_hull_meV_per_atom": 20, "magnetic_order": "none"}, "notes_on_the_results": {"notes": ["In 10²¹ V/m², Vzz comes out as +0.38 (asymmetry 0.05) at La2. That isn't given as a value, since it changes much with the k-points.", "By Löwdin's projections, Cu1's d orbitals hold 9.74 electrons, and dxy + dx²−y² − (dxz + dyz)/2 − dz² is 0.00, with z along the axis of Vzz; Cu2's d orbitals hold 9.74 electrons, and dxy + dx²−y² − (dxz + dyz)/2 − dz² is −0.01, with z along the axis of Vzz. These counts move charge from anions to cations, so they compare only between sites with like neighbours, and to about 0.03 electron. A positive imbalance makes Vzz more positive, but uneven p orbitals, which aren't counted, often outweigh it.", "At La1 and Ag, a coarser mesh of k-points may change the gradient by up to a quarter, or by 0.04 × 10²¹ V/m² where it is small."]}, "run_times": {"this_property": ["r²SCAN single point with electric field gradients, 2 runs (12 atoms): 19 s (400 k-points) and 24 s (720 k-points) on 16 vCPUs (AMD EPYC).", "r²SCAN single point (12 atoms, 400 k-points): 26 s on 16 vCPUs (AMD EPYC).", "Together these used 18 vCPU-minutes."]}}